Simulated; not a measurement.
{"formula": "Gd2Ti2O5S2", "space_group": "I4/mmm", "property": "Mössbauer parameters", "of": {"nucleus": "155Gd"}, "method": {"name": "r²SCAN", "program": "dft", "known_error": "In our tests its isomer shifts missed 17 measured ones by 0.02 mm/s on average, of a range of 0.7."}, "notes": ["The parameters are for atoms at rest. Velocities are for the γ ray of 86.5 keV. The coupling is eQVzz, for the ground level's tabulated quadrupole moment Q of +1270 mb (Stone, IAEA, INDC(NDS)-0833, 2021).", "The isomer shift is against a source in SmPd₃, from the density at the nucleus by a straight line that is fitted to the measured shifts of 17 sites. Thirteen of those sites are in closely related silicides, and none is in an oxide. In our tests on three metals, Vzz was 0.4 to 1.6 times the measured one.", "Spin–orbit coupling is left out, which can move the gradients at and beside Gd. In our tests it moved some heavy elements' by next to nothing, and Bi's in Bi₂Se₃ by over half.", "The gradients are those of the magnetic state, whose order, uneven filling of the orbitals or slight distortion can give a site a gradient or an asymmetry that the structure's symmetry forbids.", "The remaining notes are on the crystal's structure and ground state.", "The gap in r²SCAN is typically 20 to 30% too narrow, by our tests.", "r²SCAN can choose the wrong magnetic order, or give one to a crystal that really has none."], "values": {"sites": {"Gd": {"isomer_shift_mm_per_s": 0.58, "quadrupole_coupling_mm_per_s": 2.45, "Vzz_1e21_V_per_m2": 5.57, "asymmetry": 0.0, "Vzz_axis": "along c"}}}, "structure": {"cell": {"a": 3.795, "c": 23.057}, "sites": [["Gd", "4e", 0, 0, 0.3339], ["Ti", "4e", 0, 0, 0.0779], ["O", "2a", 0, 0, 0], ["O", "8g", 0, 0.5, 0.098], ["S", "4e", 0, 0, 0.2041]], "relaxed_in": "r²SCAN", "starting_structure": "a calculated one, made by putting other elements into a structure from the Materials Project or the Crystallography Open Database and relaxing it with the learned potential PET-OMat"}, "ground_state": {"method": "r²SCAN", "program": "dft", "energy_above_hull_meV_per_atom": 0, "magnetic_order": "antiferromagnetic"}, "notes_on_the_results": {"notes": ["No hyperfine field is given, since in our tests at Eu and Gd its contact part was 3 to 8 times the whole measured field."]}, "run_times": {"this_property": ["r²SCAN single point with electric field gradients (22 atoms, 196 k-points, spin-polarised): 53 s on 16 vCPUs (Intel Xeon)."]}}